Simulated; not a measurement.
{"formula": "Cs2Sn3Br8", "space_group": "C2/m", "property": "orbital make-up of the electronic states", "method": {"name": "r²SCAN+rVV10, with Löwdin's projections of the states", "program": "our DFT code", "known_error": "In our tests on 61 crystals, our DFT code and VASP agreed within 0.05 eV on a centre and 1 point on a share nine times in ten, but another choice of orbitals often changes a share by 10 to 60% of itself, and typically moves a centre by 0.1 eV, or by 0.3 for an early metal's d and 0.7 for a metal's p."}, "notes": ["Our DFT code projects the states on free atoms' orbitals, made orthogonal by Löwdin's method, and our own script averages over energy, so counts and shares are approximate.", "A shell's centre is the mean energy of the middle 80% of its filled states, over all its element's atoms, and its marks are the means around their 10% and 90% points. Its count includes its share of the bonds, so a formally empty shell has one too.", "Energies are from the valence-band top, and states are counted down to −17 eV. A shell may have gaps between its marks, so its centre is a mean and needn't be a level. Weight in a distant band can pull a mark far out, and the centre too.", "The shares of the highest filled and the lowest empty state are means over any states that are degenerate with them. Those within 0.3 eV can differ, since a flatter band nearby can outweigh that state.", "The rest of the states lies in shells that aren't named, such as most elements' outer s, or in no orbital, as between the atoms. Most metals' empty p shells aren't projected on, so their neighbours' counts and shares take in part of that weight.", "The empty d shell of Cs isn't projected on, so the other atoms' shares take in part of that weight.", "These states are calculated without spin–orbit coupling, which would split Br 4p, Cs 5p and Sn 5p.", "The remaining notes are on the crystal's structure and ground state.", "The gap of a halide in r²SCAN+rVV10 is typically 25 to 35% too narrow, by our tests."], "caution": "The crystal's structure or ground state is in some doubt; see the notes after the results.", "structure": {"cell": {"a": 16.912, "b": 7.938, "c": 8.03, "beta": 107.77}, "sites": [["Cs", "4i", 0.2626, 0, 0.7998], ["Sn", "2a", 0, 0, 0], ["Sn", "4h", 0, 0.2345, 0.5], ["Br", "4i", 0.1268, 0, 0.3554], ["Br", "4i", 0.3976, 0, 0.5426], ["Br", "8j", 0.0975, 0.2528, 0.8713]], "relaxed_in": "r²SCAN+rVV10", "starting_structure": "a calculated one from the Alexandria database"}, "values": {"filled_shells": {"Cs 5p": {"electrons_per_atom": 6.0, "centre_eV": -7.61, "lower_mark_eV": -7.7, "upper_mark_eV": -7.5}, "Sn 5s": {"electrons_per_atom": 1.9, "centre_eV": -4.97, "lower_mark_eV": -7.4, "upper_mark_eV": -0.3}, "Sn 5p": {"electrons_per_atom": 1.5, "centre_eV": null, "lower_mark_eV": null, "upper_mark_eV": -2.2}, "Br 4p": {"electrons_per_atom": 5.5, "centre_eV": -2.16, "lower_mark_eV": -3.9, "upper_mark_eV": -0.9}}, "shares_within_0.3_eV_of_the_valence_band_top_percent": {"Br 4p": 69, "Sn 5s": 28, "the rest": 2}, "shares_within_0.3_eV_of_the_conduction_band_bottom_percent": {"Sn 5p": 65, "Br 4p": 19, "Sn 5s": 4, "the rest": 12}, "shares_of_the_highest_filled_state_percent": {"Br 4p": 69, "Sn 5s": 29, "the rest": 2}, "shares_of_the_lowest_empty_state_percent": {"Sn 5p": 67, "Br 4p": 9, "the rest": 24}}, "ground_state": {"method": "r²SCAN+rVV10", "program": "our DFT code", "energy_above_hull_meV_per_atom": 69, "magnetic_order": "none"}, "notes_on_the_results": {"notes": ["Part of Sn 5p lies far down, among the s bands, which pull its lower mark down to −14.0 eV, and can pull its centre too, which comes out at −4.17 eV, so neither is given as a value.", "The highest energy at which Cs 5p holds most of the states is −7.50 eV, and the next band begins 0.55 eV above that.", "The remaining notes are on the crystal's structure and ground state.", "The crystal's relaxation moved far from the starting structure."]}, "run_times": {"this_property": ["Our DFT code, r²SCAN+rVV10 single point with density of states (13 atoms, 4×4×4 k-mesh, 8×8×8 k-mesh for the density of states): 69 s on 16 vCPUs (Intel Xeon)."]}}